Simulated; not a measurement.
{"formula": "ZnAl2O4", "space_group": "Fd-3m", "property": "the thermal expansion, the Grüneisen parameter, and the volume and bulk modulus when warm", "method": {"name": "quasi-harmonic phonons, starting from the crystal as relaxed in r²SCAN", "program": "The DFT code; the learned potential PET-OMAD; the learned potential PET-MAD; the learned potential PET-OMat", "settings": {"functional": "r2SCAN", "axes": false}, "run_in": "r²SCAN", "by_quantity": ["bulk modulus: r²SCAN, Reuss's bound at 300 K", "Grüneisen parameter, linear thermal expansion: r²SCAN, quasi-harmonic to first order, at 300 K", "heat capacity: r²SCAN, quasi-harmonic to first order, at constant pressure, with the electrons' part, if any, at 300 K", "mean linear thermal expansion: r²SCAN, quasi-harmonic to first order"], "in_general": "Phonons at a few wavevectors are calculated with the crystal pulled and pushed, after relaxing it in the chosen functional. Grüneisen's relation gives the expansion, at the volume of 0 K. Further anharmonicity and magnetic disorder are left out. For 50 simple crystals at 300 K, PBEsol and r²SCAN were typically 5–10% off measurement, and one time in ten a quarter off (Adachi, 2009; Corruccini and Gniewek, 1961; others). The DFT code gives the forces and stresses. Our own scripts take the compliance and the phonons by finite differences, and sum over the modes. Learned potentials, on structures that they relaxed, usually guide the choice of wavevectors and swelling.", "caveats": ["Learned potentials only chose its wavevectors and screened its stability.", "This first-order formula was chosen here over the full quasi-harmonic one because it matched measured expansions better, and this crystal may have been among those compared."]}, "caution": "Some of these results are doubtful; see the notes after them.", "structure": {"origin_choice": 2, "cell": {"a": 8.079}, "sites": [["Zn", "8a", 0.125, 0.125, 0.125], ["Al", "16d", 0.5, 0.5, 0.5], ["O", "32e", 0.2641, 0.2641, 0.2641]], "relaxed_in": "r²SCAN", "starting_structure": "a measured one from the Crystallography Open Database"}, "values": {"mean_linear_thermal_expansion_at_300_K_by_r²SCAN_in_10⁻⁶/K": 5.7, "mean_linear_thermal_expansion_from_300_to_1000_K_by_r²SCAN_in_10⁻⁶/K": 7.7, "mean_Grüneisen_parameter_at_300_K_by_r²SCAN": 1.2, "thermal_pressure_coefficient_at_300_K_by_r²SCAN_in_MPa/K": 3.55, "Reuss_bulk_modulus_at_300_K_by_r²SCAN_in_GPa": "204.7 (and 212.8 at 0 K without vibrations)", "heat_capacity_at_constant_pressure_at_300_K_by_r²SCAN_in_J/(K·mol_of_atoms)": 17.1, "volume_at_300_K_with_vibrations_by_r²SCAN_in_Å³_per_atom": "9.52 (and 9.42 without them)", "mean_linear_thermal_expansion_at_300_K_in_the_full_quasi-harmonic_approximation_by_r²SCAN_in_10⁻⁶/K": 5.8, "share_of_the_positive_part_of_the_expansion_at_300_K_that_modes_with_a_negative_Grüneisen_parameter_cancel_by_r²SCAN_in_%": 0}, "notes_on_the_results": {"notes": ["Thermal expansion, quasi-harmonic to first order, in the DFT code with r²SCAN. The phonons are frozen waves at one special wavevector, in a supercell of 28 atoms, with the crystal pulled and pushed by up to 0.8%. The wavevectors were chosen by the learned potentials PET-OMAD and PET-MAD, which give 6.1 and 6.4 × 10⁻⁶/K for the mean coefficient, on structures that the potentials relaxed and DFT didn't. In our tests such a set typically missed a denser one's mean coefficient by 1%, and one time in ten by 4%.", "At 300 K the mean linear coefficient is 5.7 × 10⁻⁶/K. The mean coefficient is 1.0 at 100 K, 3.8 at 200 K, 6.8 at 400 K, 7.4 at 500 K, 8.0 at 700 K, 8.4 at 1000 K and 8.5 at 1300 K, and averages 7.7 from 300 to 1000 K. The modes and the stiffness are kept as at 0 K, so a real crystal's coefficient usually rises further when hot.", "At 300 K the coefficient is the mean Grüneisen parameter, 1.20, times the heat capacity, 2.96 J/(K cm³), over three times the bulk modulus, 206.4 GPa by Reuss's bound, all at the volume that zero-point motion gives at 0 K. The first two multiply to the thermal pressure coefficient, by which the pressure rises at fixed volume: 3.55 MPa/K. The full quasi-harmonic approximation, which lets the crystal soften as it swells and here, as a simplification, takes each frequency as a straight line in the strain, gives 5.8 × 10⁻⁶/K, and in insulators tends to overshoot.", "The lowest third of the modes, at 250 cm⁻¹ on average and with 41% of their kinetic energy on Zn, have a Grüneisen parameter of 0.95, and add 2.0 × 10⁻⁶/K to the mean coefficient. For the middle third (455 cm⁻¹, 62% on O) those are 1.43 and 2.3, and for the highest (648 cm⁻¹, 84% on O) 1.32 and 1.5. In our test, a finer set of wavevectors typically moved such a parameter by under 0.1, but by up to 0.4, and a frequency by up to 6%. No mode at these wavevectors has a negative Grüneisen parameter.", "Zero-point motion changes the static crystal's volume by +0.89%, and warming to 300 K by a further +0.23%, which makes 9.52 Å³ per atom. That takes the bulk modulus from the static crystal's 212.8 GPa to 204.7. The heat capacity at 300 K is 16.9 J/(K·mol of atoms) at constant volume, and 17.1 at constant pressure.", "The calculated modes' frequencies follow, in cm⁻¹ at the volume of 0 K, with each one's Grüneisen parameter under an even pressure in brackets. At X: 2 × 155 (0.47), 2 × 163 (0.15), 2 × 193 (1.38), 2 × 229 (0.94), 2 × 316 (1.25), 2 × 337 (1.41), 2 × 357 (1.21), 2 × 382 (0.69), 2 × 400 (1.49), 2 × 431 (1.94), 2 × 444 (1.64), 2 × 493 (1.95), 2 × 500 (1.38), 2 × 535 (0.99), 2 × 544 (1.25), 2 × 611 (1.64), 2 × 611 (1.69), 2 × 636 (0.89), 2 × 654 (1.34), 2 × 711 (1.23), 2 × 767 (1.12).", "In DFT the crystal is stable at the wavevectors that were calculated, near the volume that zero-point motion gives it, and hasn't been tested elsewhere. It is stable throughout the zone in the learned potentials PET-OMAD, PET-MAD and PET-OMat, on structures that the potentials relaxed and DFT didn't. Left out are defects, melting and other changes of phase, and any anharmonicity beyond the modes' shift with strain."], "on_the_method": {"caveats": ["The wavevectors were chosen by the learned potentials PET-OMAD and PET-MAD, which give 6.1 and 6.4 × 10⁻⁶/K for the mean coefficient, on structures that the potentials relaxed and DFT didn't. In our tests such a set typically missed a denser one's mean coefficient by 1%, and one time in ten by 4%.", "For the middle third (455 cm⁻¹, 62% on O) those are 1.43 and 2.3, and for the highest (648 cm⁻¹, 84% on O) 1.32 and 1.5. In our test, a finer set of wavevectors typically moved such a parameter by under 0.1, but by up to 0.4, and a frequency by up to 6%."]}}, "run_times": {"this_calculation": ["The learned potential PET-OMAD, relaxation, and quasi-harmonic phonons in supercells (14-atom unit cell): 60 s on 4 vCPUs (Intel Xeon).", "The learned potential PET-MAD, relaxation, and quasi-harmonic phonons in supercells (14-atom unit cell): 60 s on 4 vCPUs (Intel Xeon).", "The learned potential PET-OMat, relaxation, and quasi-harmonic phonons in supercells (14-atom unit cell): 63 s on 4 vCPUs (Intel Xeon).", "r²SCAN single point, 16 runs: from 4 s (14 atoms, 6×6×6 k-mesh) to 37 s (28 atoms, 36 k-points) on 4 vCPUs (AMD EPYC), summing to 5.2 min.", "Together these used 33 vCPU-minutes."]}}